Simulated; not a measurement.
{"title": "Selective deposition: H₂ [hydrogen] on what Mo(MeCp)(CO)₂(NO) [dicarbonyl(methylcyclopentadienyl)(nitrosyl)molybdenum] leaves on TiN(111), with a full layer of O in the places of the next N, and H on one O in three", "notation": "A star marks what is bound to the surface. MeCp is methylcyclopentadienyl, CO is carbonyl and NO is nitrosyl. Where an atom is called the face's, it may be the fragment's.", "series": [{"series": "Selective deposition: H₂ [hydrogen] on what Mo(MeCp)(CO)₂(NO) [dicarbonyl(methylcyclopentadienyl)(nitrosyl)molybdenum] leaves on each surface", "what_changes": "the surface"}, {"series": "Selective deposition: H₂ [hydrogen] on what each precursor leaves on TiN(111), with a full layer of O in the places of the next N, and H on one O in three", "what_changes": "the precursor"}, {"series": "Selective deposition: each co-reactant on what Mo(MeCp)(CO)₂(NO) [dicarbonyl(methylcyclopentadienyl)(nitrosyl)molybdenum] leaves on TiN(111), with a full layer of O in the places of the next N, and H on one O in three", "what_changes": "the co-reactant"}], "method": {"slab": "The slab was cut from the bulk crystal, with 7 atomic layers, of which 4 are Ti. The lowest 3 are held at the bulk's places. A held layer of O covers its back. It carries the product of the fastest first reaction that was found, O–H* + Mo(MeCp)(CO)₂(NO) → O–Mo(CO)₂(NO)* + MeCpH. For this record DFT relaxed all but the 48 held atoms of the slab's 118 (MoTi₄₈C₂H₃N₃₇O₂₇), in a periodic cell of 10.35 by 10.35 Å at 120° (0.93 nm²) that is 27.5 Å high.", "dft": "Plane-wave PAW DFT, with a cutoff of 540 eV (around which the plane waves fade out), a 3×3 mesh of k-points shifted from Γ by 0.5 and 0.5 of a step, Gaussian smearing of 0.2 eV and a dipole correction. Each gas is one molecule in a box, at the same cutoff. Structures were converged on r²SCAN+rVV10's own forces, to 0.03 eV/Å unless a doubt says otherwise, by our optimiser, in which a learned potential only chooses the next point. Each energy is then a single point with a search for lower electronic states, magnetic ones included. The values in optB88-vdW, rev-vdW-DF2 and RPBE are such single points on r²SCAN+rVV10's structures, and not those methods' own minima or saddles. RPBE has no dispersion term, so can put a state that dispersion binds, as it does a large adsorbed molecule, far too high.", "search_for_poses": "The bound state is the lowest unreacted one that the searches for reactions met, so only places near the reacting sites were tried.", "search_for_reactions": "The sorts of reaction were chosen by rule, from the molecule's groups and the face's sites. Each was searched with the potential PET-MAD (PET-MAD-S 1.6, learned from r²SCAN without spin), with D3(BJ) added, from many docked starts at a few sites of each kind, by climbing from half-made bonds and by driving them. DFT followed the likeliest paths of the likeliest sorts, going by their tops and by how firmly their products are held. A product is its own path's, and a lower one may lie at another site. A saddle has a negative curvature in DFT, and was followed down on both sides. No barrier was searched for between the gas, the bound state and a path's own start. A lower path, or another reaction altogether, may exist.", "warnings": "The optimiser's points go through the program's interface for dynamics, which can warn of a trajectory's energy whenever the search jumps to an unrelated structure. A real change of electronic state at a given structure shows against its single point, and is then listed as a doubt.", "states": "All of these are r²SCAN+rVV10's, unless a key names another method. An atom's number is its place in the cell, and a bonded neighbour is any atom within about 1.3 times the sum of the covalent radii, which at a saddle can be a mere contact. Energies count from the surface before the step, with any arriving gas far away. An imaginary wavenumber is from DFT's curvature along a direction that the optimiser's model gave, so its size is a lower limit. Where a molecule has no bound empty level, its LUMO is a state of its box. The dipole is the whole cell's, and is positive where its positive end is on top. Lists of vibrations hold the other atoms still, and so can give a smaller imaginary one. Positions are those of the molecule and the atoms that hold it, with the vacuum along +z."}, "known_errors": ["This method's transition states missed our check against measurements: r²SCAN+rVV10 put 18 of 19, mostly of small molecules on silicon and metals, lower against the gas than experiments do, and was off by 0.38 eV on average (76% of their mean size, or 3.7 decades in a rate at 250 °C), and rev-vdW-DF2 by 0.30 eV (59%). A second check judged r²SCAN+rVV10's mean errors by pass marks that we fixed beforehand. Its measurements are mostly of small molecules, and its desorptions mostly of weakly bound ones, near 200 K. The 55 free-energy barriers to desorption from metals were 22% off, mostly too high, which passes, but is no better than guessing one value for all (rev-vdW-DF2 was 30% off, mostly too low, and misses). Without Au and Ag r²SCAN+rVV10's error is 32%, which would miss. The 31 on bare oxides and graphite were 18% off, which passes (rev-vdW-DF2 was 29% off, and misses). The 20 prefactors of desorption were 1.5 decades off, mostly too high, which only just passes, but is no better than guessing one value for all. The 16 free-energy barriers to a first reaction on metals were 26% off, mostly too low, which misses (rev-vdW-DF2 was 26% off, mostly too low, and misses). The 14 free-energy barriers to a layer's decomposition on metals were 51% off, mostly too high, which misses, and is no better than guessing one value for all (rev-vdW-DF2 was 50% off, and misses). The worst was four times too high, in a perfect layer that left its fragments no free site, and 3 more layers gave no value. The 10 chances that a precursor reacts at a collision were 4.2 decades off, too high in 8, which misses, and is no better than guessing one value for all (rev-vdW-DF2 was 4.0 decades off, too high in 8, and misses). About half of those references are our estimates from the dose that saturates a face, whereas the calculation is for its best site. The 12 chances that H₂ or CH₄ reacts at a collision with a metal were 1.6 decades off, too high in 12, which passes (rev-vdW-DF2 was 1.0 decades off, too high in 10, and passes). The 43 full layers' densities were 27% off, which misses. On metals the outcome was right for 42 of 43 molecules that react on heating, and 18 of 27 that leave whole, which misses. Another 5 of its slowest cases hadn't ended. No rate was checked for a precursor of Mo, Ru or Hf, on a native oxide, or for any precursor on a layer.", "In r²SCAN+rVV10, 39 bound states moved by 0.02 eV on average (1% of the binding), and by 0.2 eV at most. The tops of 34 fastest reactions moved by 0.11 eV (11% of the barrier): four were lower by 0.1 to 0.5 eV, and three were higher, the worst by 0.8 and 1.2 eV. Once a slower reaction's top fell by 0.5 eV, which made it the fastest. Both searches share their potentials and their rules for sites, so they can miss the same path.", "Outside the rates, energies are electronic ones, extrapolated to no smearing, with no zero-point, thermal or entropy terms and no spin–orbit coupling. They hold for this slab and coverage, and the slab's size wasn't varied for this case.", "The face is one ideal slab, without steps, defects or impurities other than any that its description names, and it carries one such molecule in each cell.", "These are calculated steps on ideal slabs, and no forecast of whether or where a film grows, even where the methods agree. A rule that we built on such steps called 22 of 50 published cases of selective deposition rightly (44%), where always saying “no selectivity” gets 25.", "Our oxidised TiN ends in a closed, ordered layer, in which each O is bonded to three Ti, with no terminal OH or open Ti. In r²SCAN+rVV10 at 250 °C, eight inhibitors reacted 3 to 26 decades more slowly on it than on our amorphous TiO₂, so a real, disordered oxide on TiN may be far more reactive."], "doubts": ["The full, ordered layer is an idealised ending."], "binding": {"value": {"quantity": "adsorption energy, which is negative where it binds. With its sign turned it's the barrier to desorption, if none lies in the way of adsorption", "eV": {"r²SCAN+rVV10": -0.11, "optB88-vdW": -0.13, "rev-vdW-DF2": -0.11, "RPBE": 0.02}, "agreement": "The slab's 3 methods with dispersion agree on the sign, and span 0.02 eV, or 18% of r²SCAN+rVV10's value."}, "held_by": "no bond or hydrogen bond, going by distances", "shortest_distances_Å": {"its H to the face's H": 2.13}, "states": {"the surface alone": {"bonded_neighbours_Å": {"H89": "O88 0.96"}, "bader_charges_e": {"H89": 0.62}, "work_function_eV": 4.73, "dipole_e_Å": 0.61}, "the free molecule": {"bonded_neighbours_Å": {"H119": "H120 0.74", "H120": "H119 0.74"}, "bader_charges_e": {"H119": 0.0, "H120": 0.0}, "homo_lumo_gap_eV": {"r²SCAN+rVV10": 10.91}}, "the bound molecule": {"bonded_neighbours_Å": {"H89": "O88 0.97", "H119": "H120 0.75", "H120": "H119 0.75"}, "bader_charges_e": {"H89": 0.62, "H119": -0.01, "H120": 0.01, "sum over the atoms from the gas": 0.01}, "work_function_eV": 4.7, "dipole_e_Å": 0.63}}, "vibrations": {"method": "r²SCAN+rVV10, harmonic, with imaginary wavenumbers written as negative", "moving_atoms": "H2", "zero_point_energy_less_the_reactants_eV": 0.06, "wavenumbers_per_cm": [4357, 433, 224, 185, 117, 90]}, "positions_Å": "O88 -5.17 -5.97 15.38; H89 -5.15 -5.98 16.35; H119 -4.01 -6.28 18.20; H120 -3.59 -6.59 17.66"}, "reactions": [{"sort": "displacement of the fragment's CO", "equation": "Mo(CO)₂(NO)* + H₂ → Mo(CO)(NO)(H₂)* + CO", "reacting_bonds": {"where_the_path's_search_began": "at the grafted Mo", "bonds_to_form": ["Mo112–H120"], "bonds_to_break": ["Mo112–C113"], "pairs_that_the_search_drew_together": ["Mo112–H119"], "bonds_free_to_break_or_stay": ["H119–H120"]}, "outcome": "One saddle was found on the path.", "doubts": ["Some of these results are doubtful; see the notes after them."], "values": [{"quantity": "barrier, from the bound molecule to the highest saddle", "eV": {"r²SCAN+rVV10": 1.53, "optB88-vdW": 1.59, "rev-vdW-DF2": 1.6, "RPBE": 1.75}, "agreement": "The slab's 3 methods with dispersion span 0.07 eV, or 5% of r²SCAN+rVV10's value."}, {"quantity": "energy of the highest saddle, from the reactants apart", "eV": {"r²SCAN+rVV10": 1.42, "optB88-vdW": 1.46, "rev-vdW-DF2": 1.49, "RPBE": 1.77}, "agreement": "The slab's 3 methods with dispersion agree on the sign, and span 0.07 eV, or 5% of r²SCAN+rVV10's value. RPBE, without dispersion, has the same sign as r²SCAN+rVV10."}, {"quantity": "reaction energy with all the products on the surface, from the reactants apart", "eV": {"r²SCAN+rVV10": 0.95, "optB88-vdW": 0.99, "rev-vdW-DF2": 1.02, "RPBE": 1.2}, "agreement": "The slab's 3 methods with dispersion agree on the sign, and span 0.07 eV, or 7% of r²SCAN+rVV10's value. RPBE, without dispersion, has the same sign as r²SCAN+rVV10."}, {"quantity": "reaction energy with the by-product in the gas, from the reactants apart", "eV": {"r²SCAN+rVV10": 1.18, "optB88-vdW": 1.25, "rev-vdW-DF2": 1.23, "RPBE": 1.15}, "agreement": "The slab's 3 methods with dispersion agree on the sign, and span 0.07 eV, or 6% of r²SCAN+rVV10's value. RPBE, without dispersion, has the same sign as r²SCAN+rVV10."}, {"quantity": "desorption energy of the by-product, which includes the surface's relaxation afterwards, with no barrier searched for", "eV": {"r²SCAN+rVV10": 0.23, "optB88-vdW": 0.27, "rev-vdW-DF2": 0.2, "RPBE": -0.05}, "agreement": "The slab's 3 methods with dispersion agree on the sign, and span 0.07 eV, or 30% of r²SCAN+rVV10's value. RPBE, without dispersion, has the opposite sign to r²SCAN+rVV10."}], "states": [{"state": "the path's start", "is": "a minimum", "energy_eV": 1.11, "lengths_Å": {"Mo112–H120": 1.8, "Mo112–C113": 2.16, "Mo112–H119": 1.8, "H119–H120": 0.89}, "other_bonds_since_the_reactants": "O92–Mo112 parted"}, {"state": "the saddle", "is": "a saddle", "energy_eV": 1.42, "lengths_Å": {"Mo112–H120": 1.83, "Mo112–C113": 2.77, "Mo112–H119": 1.84, "H119–H120": 0.86}, "angles_deg": {"C113–Mo112–H120": 65, "H119–H120–Mo112": 77}, "imaginary_wavenumber_per_cm": 116, "bonded_neighbours_Å": {"Mo112": "N117 1.76, H120 1.83, H119 1.84, C115 1.93, O97 2.17, O93 2.28", "C113": "O114 1.13", "H119": "H120 0.86, Mo112 1.84", "H120": "H119 0.86, Mo112 1.83"}, "bader_charges_e": {"Mo112": 1.7, "C113": 1.18, "H119": -0.07, "H120": -0.01}, "work_function_eV": 4.17, "dipole_e_Å": 0.9, "other_bonds_since_the_reactants": "O92–Mo112 parted"}, {"state": "the path's end", "is": "a minimum", "energy_eV": 0.95, "lengths_Å": {"Mo112–H120": 1.81, "Mo112–C113": 5.2, "Mo112–H119": 1.82, "H119–H120": 0.88}, "bonded_neighbours_Å": {"Mo112": "N117 1.77, H120 1.81, H119 1.82, C115 1.96, O97 2.21, O93 2.22, O98 2.30", "C113": "O114 1.13", "H119": "H120 0.88, Mo112 1.82", "H120": "H119 0.88, Mo112 1.81"}, "bader_charges_e": {"Mo112": 1.68, "C113": 1.23, "H119": -0.08, "H120": -0.01}, "work_function_eV": 4.5, "dipole_e_Å": 0.73, "other_bonds_since_the_reactants": "O98–Mo112 formed, and O92–Mo112 parted"}, {"state": "the surface after the step", "is": "a minimum", "lengths_Å": {"Mo112–H120": 1.8, "Mo112–H119": 1.81, "H119–H120": 0.88}, "bonded_neighbours_Å": {"Mo112": "N117 1.77, H120 1.80, H119 1.81, C115 1.96, O97 2.21, O93 2.22, O98 2.30", "H119": "H120 0.88, Mo112 1.81", "H120": "H119 0.88, Mo112 1.80"}, "bader_charges_e": {"Mo112": 1.69, "H119": -0.08, "H120": -0.01}, "work_function_eV": 4.51, "dipole_e_Å": 0.73, "other_bonds_since_the_reactants": "O98–Mo112 formed, and O92–Mo112 parted"}, {"state": "the leaving gas", "is": "a molecule of CO", "bonded_neighbours_Å": {"C113": "O114 1.13"}, "bader_charges_e": {"C113": 1.21}, "homo_lumo_gap_eV": {"r²SCAN+rVV10": 7.82}}], "vibrations_at_its_top": {"method": "r²SCAN+rVV10, harmonic, with imaginary wavenumbers written as negative", "moving_atoms": "C2H2MoNO3", "zero_point_energy_less_the_reactants_eV": 0.12, "wavenumbers_per_cm": [2818, 2141, 1997, 1719, 1687, 1024, 737, 682, 660, 632, 616, 499, 460, 433, 403, 280, 190, 177, 138, 114, 99, 89, 74, 51, 48, 32, -113]}, "positions_Å": {"the saddle": "O93 -2.46 -1.52 15.35; O97 -0.08 -2.95 15.32; Mo112 -1.02 -2.03 17.05; C113 -3.45 -3.27 17.51; O114 -4.05 -4.08 18.04; C115 -0.80 -3.57 18.18; N117 0.53 -1.51 17.68; H119 -1.91 -0.81 18.10; H120 -1.89 -1.51 18.58", "the surface after the step": "O93 -2.49 -1.50 15.34; O97 -0.05 -2.92 15.31; O98 -0.05 -0.07 15.31; Mo112 -0.87 -1.57 16.86; C115 -1.58 -3.03 17.96; N117 0.63 -1.53 17.80; H119 -1.57 -0.10 17.65; H120 -1.88 -0.77 18.12"}, "notes_on_the_results": {"doubts": ["The path's start lies 1.21 eV above the adsorbed complex. No path up to it was converged, so a higher saddle may lie there."]}}], "other_sorts_that_were_searched": [{"sort": "scission of its H–H bond across the fragment's bond to the face", "equation": "Mo(CO)₂(NO)* + H₂ → MoH(CO)₂(NO)* + H*, with that H on an atom that held the fragment", "outcome": "The potential ranked it behind those above, so DFT didn't follow it."}], "rates": {"about": "Rates are by transition-state theory, from each named method's energies on r²SCAN+rVV10's structures, with a value for each temperature. The spread is the range of the methods' logarithms. rev-vdW-DF2 and optB88-vdW are close kin, so their agreement shows little. Gases are ideal, with their translation, rigid rotation, symmetry number and spin. Calculated vibrations are r²SCAN+rVV10's harmonic ones, of the whole molecule and of the surface's light atoms that it engages. A small imaginary one counts as real, and any under 50 cm⁻¹ is raised to that. Every site is taken to cover 0.2 nm², to match the calculated one, to ignore its neighbours and to trap each molecule that strikes it while it's empty. Desorption follows from that by detailed balance. “At once” marks a constant over kT/h, about 10¹³ s⁻¹, where this theory fails and no spread is given. A reaction's rate is how fast an unreacted site is converted for good, if that were its only reaction. A product can fall back until its by-product leaves, or until a further step uses it up, which is assumed to take a second. Only the time that a site spends unreacted is counted, so a rate can exceed that step's. The rate includes the wait for a molecule, so it can't exceed the collisions, and methods that all reach that limit may still differ on the barrier. Tunnelling, other conformers and a weakly bound molecule's free gliding are left out, so the spread isn't the whole error. These are single steps on an ideal face, and not rates of growth.", "celsius": [150, 250, 350, 450], "gas_pressure_Pa": 10, "log10_collisions_with_a_site_per_second": [5.3, 5.2, 5.2, 5.1], "the_whole_molecule": {"vibrations": "calculated", "entropy_of_adsorption_J_per_mol_K_at_250_C_and_1_bar": -75, "desorption": {"log10_prefactor_per_second_at_250_C": 12.9, "arrhenius_activation_energy_eV_at_250_C": {"r²SCAN+rVV10": 0.01, "rev-vdW-DF2": 0.02, "optB88-vdW": 0.04}, "log10_rate_constant_per_second": {"r²SCAN+rVV10": [12.7, 12.8, 12.8, 12.8], "rev-vdW-DF2": [12.7, 12.8, 12.8, 12.8], "optB88-vdW": [12.4, 12.5, 12.6, 12.6], "spread": [0.3, 0.3, 0.2, 0.2]}}, "log10_share_of_sites_taken_if_it_did_not_react": {"r²SCAN+rVV10": [-7.5, -7.6, -7.6, -7.6], "rev-vdW-DF2": [-7.5, -7.6, -7.6, -7.6], "optB88-vdW": [-7.2, -7.3, -7.4, -7.5], "spread": [0.3, 0.3, 0.2, 0.1]}}, "reactions": [{"equation": "Mo(CO)₂(NO)* + H₂ → Mo(CO)(NO)(H₂)* + CO", "vibrations": "calculated", "over_its_transition_state_from_the_bound_molecule": {"log10_prefactor_per_second_at_250_C": 10.7, "arrhenius_activation_energy_eV_at_250_C": {"r²SCAN+rVV10": 1.53, "rev-vdW-DF2": 1.6, "optB88-vdW": 1.6}, "log10_rate_constant_per_second": {"r²SCAN+rVV10": [-7.5, -4.0, -1.7, 0.0], "rev-vdW-DF2": [-8.4, -4.8, -2.3, -0.5], "optB88-vdW": [-8.3, -4.7, -2.2, -0.4], "spread": [0.9, 0.8, 0.6, 0.5]}}, "log10_reverse_rate_constant_per_second": {"r²SCAN+rVV10": [5.5, 6.6, 7.3, 7.8], "rev-vdW-DF2": [5.5, 6.6, 7.3, 7.8], "optB88-vdW": [5.4, 6.5, 7.2, 7.8], "spread": [0.1, 0.1, 0.1, 0.0]}, "desorption_of_its_by_product": {"log10_prefactor_per_second_at_250_C": 13.8, "arrhenius_activation_energy_eV_at_250_C": {"r²SCAN+rVV10": 0.14, "rev-vdW-DF2": 0.11, "optB88-vdW": 0.18}, "log10_rate_constant_per_second": {"r²SCAN+rVV10": [12.2, 12.5, 12.7, 12.9], "rev-vdW-DF2": [12.5, 12.8, 12.9, 13.0], "optB88-vdW": [11.7, 12.1, 12.4, 12.6], "spread": [0.8, 0.7, 0.5, 0.4]}}, "log10_chance_that_a_colliding_molecule_reacts_before_it_leaves": {"r²SCAN+rVV10": [-20.2, -16.8, -14.5, -12.7], "rev-vdW-DF2": [-21.1, -17.5, -15.1, -13.3], "optB88-vdW": [-20.7, -17.2, -14.8, -13.0], "spread": [0.9, 0.7, 0.6, 0.6]}, "log10_rate_per_site_per_second": {"r²SCAN+rVV10": [-15.0, -11.6, -9.3, -7.6], "rev-vdW-DF2": [-15.9, -12.3, -9.9, -8.1], "optB88-vdW": [-15.5, -12.0, -9.6, -7.9], "spread": [0.9, 0.7, 0.6, 0.5]}}]}, "notes_on_the_results": {"doubts": ["The fragment is taken as given. By r²SCAN+rVV10 at 250 °C and 10 Pa it forms at 10^-7.5 s⁻¹ for each site."]}, "run_times": ["r²SCAN+rVV10 relaxation, with the learned potential PET-MAD choosing the steps, 5 runs (118 to 120 atoms): 332 to 1,001 s each on 16 vCPUs (AMD EPYC, Intel Xeon).", "r²SCAN+rVV10 single point, with a search for lower electronic states, 8 runs (118 to 120 atoms): 654 to 1,970 s each on 16 vCPUs (AMD EPYC, Intel Xeon).", "r²SCAN+rVV10 relaxation of a molecule in the DFT code, with the learned potential PET-MAD choosing the steps, 2 runs (2 atoms): 13 to 23 s each on 8 vCPUs (AMD EPYC).", "r²SCAN+rVV10 single point of a molecule in the DFT code, with a search for lower electronic states, 2 runs (2 atoms): 18 to 31 s each on 8 vCPUs (AMD EPYC).", "search for the step's paths with the learned potential PET-MAD and D3(BJ), 2 runs (120 atoms): 2,274 to 6,822 s each on 16 vCPUs (AMD EPYC, Intel Xeon).", "r²SCAN+rVV10 search for saddles and their ends in the DFT code, with the learned potential PET-MAD choosing the steps (120 atoms): 3,692 s on 32 vCPUs (Intel Xeon).", "anneals by molecular dynamics, and relaxations with a learned potential, and not DFT (118 atoms): 55 s on one shared H100.", "rev-vdW-DF2 single point of a molecule in the DFT code, with a search for lower electronic states, 2 runs (2 atoms): 10 to 21 s each on 8 vCPUs (AMD EPYC).", "optB88-vdW single point of a molecule in the DFT code, with a search for lower electronic states, 2 runs (2 atoms): 10 to 23 s each on 8 vCPUs (AMD EPYC).", "RPBE single point of a molecule in the DFT code, with a search for lower electronic states, 2 runs (2 atoms): 6 to 13 s each on 8 vCPUs (AMD EPYC).", "rev-vdW-DF2 single point, with a search for lower electronic states (118 atoms): 409 s on 16 vCPUs (AMD EPYC).", "optB88-vdW single point, with a search for lower electronic states (118 atoms): 329 s on 16 vCPUs (AMD EPYC).", "RPBE single point, with a search for lower electronic states (118 atoms): 1,032 s on 16 vCPUs (Intel Xeon).", "rev-vdW-DF2 single points on 4 structures in the DFT code, with a search for lower electronic states (120 atoms): 3,266 s on 16 vCPUs (Intel Xeon).", "optB88-vdW single points on 4 structures in the DFT code, with a search for lower electronic states (120 atoms): 1,484 s on 16 vCPUs (AMD EPYC).", "RPBE single points on 4 structures in the DFT code, with a search for lower electronic states (120 atoms): 3,851 s on 16 vCPUs (Intel Xeon).", "r²SCAN+rVV10 force constants by finite differences in the DFT code, 7 runs (118 to 120 atoms): 750 to 8,419 s each on 16 vCPUs (Intel Xeon).", "r²SCAN+rVV10 force constants by finite differences in the DFT code, 2 runs (2 atoms): 25 to 67 s each on 8 vCPUs (AMD EPYC)."]}